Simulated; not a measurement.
{"formula": "Ca2Pd6Ge", "space_group": "R-3m", "property": "optical response and colour of a metal", "method": {"name": "r²SCAN", "program": "dft", "known_error": "In our tests on 21 metals, its reflectance near 633 nm missed the measured one by 4 percentage points in the median, but by 19 to 28 in copper, TiN and AuAl₂, and in an earlier test by 38 in VN."}, "notes": ["The spectrum is that of independent particles, without local fields or spin–orbit coupling. The free electrons' damping isn't calculated, but taken as 0.1 eV. The transitions between bands are smeared by 0.1 eV, and their lifetimes, which would smooth peaks and dips, are left out.", "A reflectance is a flat surface's at normal incidence, and the colour is that of its mirror reflection in daylight. They and ε are means over polarisations. The film is free-standing and has that mean ε, and the sunlight is AM1.5G. The sphere is far smaller than the wavelength, and a value for a range is a mean over photon energy.", "The lowest plasmon is taken as the first energy at which ε₁ rises through zero with an ε₂ under 2, or under 5 if that zero is sharp. The strongest peak of energy loss can lie far higher. Over 8 eV ε₁ often grazes zero, so the plasmon can be many eV wide, and another zero could have counted. Its energy hasn't been tested against measurement."], "caution": "The crystal's structure or ground state is in some doubt; see the notes after the results.", "structure": {"cell": {"a": 5.738, "c": 17.002}, "sites": [["Ca", "6c", 0, 0, 0.2719], ["Pd", "18h", 0.1632, 0.8368, 0.5644], ["Ge", "3a", 0, 0, 0]], "relaxed_in": "r²SCAN", "starting_structure": "a guess, made by putting other elements into another crystal's structure, and relaxing or resizing it with learned potentials"}, "values": {"unscreened_plasma_energy_of_free_electrons_eV": 3.63, "least_unscreened_plasma_energy_over_polarisations_eV": 3.46, "polarisation_of_plasmon_and_onset": "along c", "lowest_plasmon_eV": 8.7, "interband_onset_eV": null, "reflectance_percent": {"450 nm": 57, "550 nm": 55, "633 nm": 55, "650 nm": 55}, "permittivity_at_633_nm": {"ε1": -1.7, "ε2": 20}, "interband_ε2": {"0.5 eV": 43, "0.75 eV": 31, "1 eV": 23, "1.25 eV": 22, "1.5 eV": 22, "2 eV": 19, "3 eV": 11, "5 eV": 4.7}, "plasmonic_quality_−ε1/ε2_at_633_nm": 0.08, "colour_CIELAB": {"L*": 79, "a*": -1, "b*": -1, "C*": 2}, "sunlight_absorbed_by_an_opaque_piece_percent": 44, "daylight_through_a_10_nm_film_percent": 24, "width_of_hyperbolic_range_eV": 0.0, "absorption_of_a_small_sphere_in_water_um2_per_um3": {"400 to 700 nm": 16, "700 to 1350 nm": 5.4}, "mean_interband_ε2_from_800_to_2500_nm": 27}, "ground_state": {"method": "r²SCAN", "program": "dft", "energy_above_hull_meV_per_atom": 0, "magnetic_order": "none"}, "notes_on_the_results": {"notes": ["The free electrons' plasma energy is 3.63 eV (3.5 across c and 4.0 along c). The plasmon is given for light polarised along c, where the crystal conducts best. That polarisation's ε₁ first rises through zero at 7.34 eV, but with an ε₂ of 2.9 that is too damped to count as a plasmon. With such a loss a zero counts only if its width is under a fifth of its energy, and this one's width is 4.83 eV. The lowest zero that is sharp, or has little loss, is the plasmon at 8.70 eV.", "For light polarised along c, the ε₂ of the transitions between bands is already over 1 at 0.3 eV, the lowest energy that is looked at, so no onset is given. A clear window, in which it stays under 1 just above the plasmon, is looked for only where the plasmon lies under 5 eV.", "At 633 nm, by axis, ε is 3.0 + 17i across c and −11 + 24i along c. Depending on the polarisation, it reflects 49% across c and 66% along c, a contrast of 18 points by the unrounded values.", "The absorption of a small sphere of it in water has no strong, clear peak between 0.5 and 5 eV, but rises to 90 μm² per μm³ by 5 eV. The sphere's plasmon needs ε₁ near −3.5 and a small ε₂.", "From 0.94 eV to 2.56 eV, ε₁ is negative for one polarisation and positive for another, and that is the widest of several such stretches. But to count as hyperbolic it has to be larger in size than ε₂ in both, and no such range is 0.05 eV wide. Within that stretch it comes nearest at 2.12 eV, where ε is 5.0 + 17i across c and −11 + 20i along c.", "The remaining notes are on the crystal's structure and ground state.", "Learned potentials relaxed some other structures of this formula and put them higher, and DFT didn't calculate them, so one may still be lower."]}, "run_times": {"this_property": ["r²SCAN single point with independent-particle optics (9 atoms, 432 k-points, 160 bands, k·p interpolation between the k-points): 1.7 min on 4 vCPUs (AMD EPYC)."]}}